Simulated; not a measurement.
{"formula": "Ni2MnSn", "space_group": "Fm-3m", "property": "Bader charges", "method": {"name": "r²SCAN, with Bader's analysis of the density", "program": "our DFT code", "known_error": "In our tests on over 100 crystals, our DFT code's and VASP's mean charges of an element differed by 0.01 e in the median, and by about 0.3 e at most, in perchlorates, where our DFT code's match a calculation with all the electrons."}, "notes": ["A Bader charge is not an oxidation state: in a salt it's usually smaller, and in an alloy it also counts how the atoms share the space.", "Our own script averages the atoms' charges, and gives any maximum of the density on a bond between two like atoms of a non-metal or metalloid to those atoms.", "Electrons between the atoms, as in an electride, count as an atom's unless the density has a maximum there.", "The values leave out spin–orbit coupling.", "The remaining notes are on the crystal's structure and ground state.", "r²SCAN can give a metal moments that are too large, or that the real one lacks, and can choose the wrong order."], "values": {"mean_charges_e": {"Ni": -0.45, "Mn": 0.68, "Sn": 0.22}, "mean_basin_volumes_Å3": {"Ni": 13.2, "Mn": 11.3, "Sn": 16.9}}, "structure": {"cell": {"a": 6.019}, "sites": [["Ni", "8c", 0.25, 0.25, 0.25], ["Mn", "4a", 0, 0, 0], ["Sn", "4b", 0.5, 0.5, 0.5]], "relaxed_in": "r²SCAN", "starting_structure": "a measured one from the Crystallography Open Database"}, "ground_state": {"method": "r²SCAN", "program": "our DFT code", "energy_above_hull_meV_per_atom": 10, "magnetic_order": "ferromagnetic"}, "run_times": {"this_property": ["Our DFT code, r²SCAN single point with Bader charges (4 atoms, 16×16×16 k-mesh, spin-polarised): 38 s on 4 vCPUs (Intel Xeon)."]}}